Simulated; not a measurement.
{"formula": "Sc11Ag4In9", "space_group": "Cmmm", "property": "Bader charges", "method": {"name": "r²SCAN, with Bader's analysis of the density", "program": "our DFT code", "known_error": "In our tests on over 100 crystals, our DFT code's and VASP's mean charges of an element differed by 0.01 e in the median, and by about 0.3 e at most, in perchlorates, where our DFT code's match a calculation with all the electrons."}, "notes": ["Sites are numbered by element in the order of the structure's list, and are given only where an element's atoms differ by 0.05 e or more.", "A Bader charge is not an oxidation state: in a salt it's usually smaller, and in an alloy it also counts how the atoms share the space.", "Our own script averages the atoms' charges, and gives any maximum of the density on a bond between two like atoms of a non-metal or metalloid to those atoms.", "Electrons between the atoms, as in an electride, count as an atom's unless the density has a maximum there.", "The remaining notes are on the crystal's structure and ground state.", "r²SCAN can give a metal moments that are too large, or that the real one lacks, and can choose the wrong order."], "caution": "The crystal's structure or ground state is in some doubt; see the notes after the results.", "structure": {"cell": {"a": 14.132, "b": 21.276, "c": 3.446}, "sites": [["Sc", "2a", 0, 0, 0], ["Sc", "4g", 0.3017, 0, 0], ["Sc", "4i", 0, 0.1595, 0], ["Sc", "4i", 0, 0.3683, 0], ["Sc", "8p", 0.2355, 0.1753, 0], ["Ag", "8q", 0.1525, 0.3992, 0.5], ["In", "2c", 0.5, 0, 0.5], ["In", "8q", 0.107, 0.2619, 0.5], ["In", "8q", 0.1411, 0.0737, 0.5]], "relaxed_in": "r²SCAN", "starting_structure": "a calculated one from the Alexandria database"}, "values": {"mean_charges_e": {"Sc": 1.42, "Ag": -1.46, "In": -1.08}, "charges_of_unlike_sites_e": {"Sc1": 1.34, "Sc2": 1.52, "Sc3": 1.29, "Sc4": 1.52, "Sc5": 1.39, "In1": -0.51, "In2": -1.17, "In3": -1.14}, "mean_basin_volumes_Å3": {"Sc": 13.0, "Ag": 25.7, "In": 30.2}}, "ground_state": {"method": "r²SCAN", "program": "our DFT code", "energy_above_hull_meV_per_atom": 23, "magnetic_order": "ferrimagnetic", "kind_of_order_is_decided_in_this_method": false}, "notes_on_the_results": {"notes": ["The remaining notes are on the crystal's structure and ground state.", "The magnetic order is undecided, since the lowest states are too close to rank with confidence."]}, "run_times": {"this_property": ["Our DFT code, r²SCAN single point with Bader charges (48 atoms, 96 k-points, spin-polarised): 17 min on 16 vCPUs (Intel Xeon)."]}}